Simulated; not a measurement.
{"material": "ZrW₂ on Ge(001)", "family": "metallic compounds on silicon and germanium", "design": {"semiconductor": "Ge", "face": "(001)", "contact": "ZrW2"}, "name": "ZrW₂ on Ge(001)", "semiconductor": "Ge", "semiconductor_face": "(001)", "contact": "ZrW2", "contact_structure": "relaxed from COD 1540828", "contact_space_group": "Fd-3m", "spin": "none, so any magnetic order is left out", "terminating_element": null, "segregated_element": null, "method": "Periodic cells of alternating semiconductor and contact, each with two interfaces and its own orientation of the contact, which takes the strain. The learned potential PET-MAD chose each cell's endings and arrangement. Our DFT code then relaxed all but the semiconductor's middle in r²SCAN (PAW, 480 eV). A barrier joins r²SCAN's Fermi level to the bulk's HSE06 band edges through the electrostatic potential in that middle, with spin–orbit coupling in the valence edge. It and the interface energy are means of the cell's two interfaces. The interface energy is against the bulk semiconductor and the strained contact, whose strain energy is the learned potential's, at the chemical potentials given, which are in the middle of any range that is left free, and against the pure element for any added atoms. That with no reservoir has each cell at the potentials that favour it least, of those that the two crystals allow. A relaxation has settled once its forces are under 0.12 eV/Å and the next step promises under 0.03 eV, or once they are under 0.35 eV/Å and two steps have gained under 0.03 eV.", "check_against_measurements": {"summary": "This method failed its comparison with measurements on such contacts. Against published barriers of 12 compound contacts on Si and Ge, half of them sputtered nitrides and most with one reading, it was 0.30 eV off (root mean square). The difference between two contacts was 0.36 eV off, which is worse than the 0.26 eV of predicting none, and had the right sign in only 7 of 18 pairs that differ by 0.2 eV or more. Three of the nitrides, including the worst miss, had an amorphous layer at the interface, which the calculation lacks, but it fails without them too. SiGe and interface energies are unchecked. So these values are this method's, and aren't known to be a real contact's.", "properties": {}}, "known_limit": "In the comparison with measurements, six of the seven contacts on Ge whose electron barriers were calculated under 0.35 eV measure 0.49 to 0.60 eV. So a low calculated electron barrier on Ge, or a high one for holes, is probably not a real contact's.", "notes": ["every interface is clean and at 0 K; the search lets the outer 3 to 4 Å of each crystal mix, which for a reactive metal can take up most or all of the contact, as that may be only 11 Å thick", "the search is short and can miss the lowest arrangement, and the barriers have no image lowering or band bending", "the k-mesh is shifted to leave out the zone's centre, so states at a band's very edge aren't sampled; a negative barrier means that the Fermi level lies in the band, and its size is rough", "VASP supplied the band edges' small steps from the k-mesh to the true extrema, and the spin–orbit shift"], "caution": "Some of these results are doubtful; see the notes after them.", "electron_barrier_eV": 0.45, "hole_barrier_eV": 0.21, "hse06_band_gap_eV": 0.65, "interface_energy_J_per_m2": 0.03, "interface_energy_with_no_reservoir_J_per_m2": 0.2, "values_are": "means over the cells", "cells_without_a_result": 0, "barrier_standard_error_eV": 0.16, "barrier_standard_error_is": "from the difference between a cell's two interfaces", "chemical_potentials_against_the_elements_eV": {"Ge": 0.0, "Zr": -0.21, "W": -0.1}, "cells": [{"contact_face": "(111)", "contact_strains_percent": [5.2, 1.2], "area_angstrom2": 80.5, "formula": "Ge90W38Zr27", "electron_barrier_eV": 0.53, "hole_barrier_eV": 0.13, "interface_energy_J_per_m2": 0.07, "rough_electron_barriers_at_the_semiconductors_upper_and_lower_faces_from_the_field_in_its_middle_eV": [0.31, 0.74], "k_mesh": [6, 2, 1], "largest_force_eV_per_angstrom": 0.069, "relaxation_settled": true, "thickest_mixed_layer_angstrom": 2.6, "contact_atoms": 65, "contact_atoms_over_3.6_angstrom_from_the_semiconductors": 42, "structure_from_the_learned_potential": {"lattice_angstrom": [[4.013, 4.013, 0.0], [-12.04, 8.027, 0.0], [4.463, -3.117, 40.33]], "species": ["W", "W", "W", "W", "W", "W", "W", "W", "W", "Zr", "Zr", "Zr", "W", "W", "W", "Zr", "Zr", "Zr", "Ge", "Ge", "Ge", "Ge", "Ge", "Ge", "Ge", "Ge", "Zr", "Ge", "Ge", "Zr", "Ge", "Ge", "Ge", "Ge", "Ge", "Ge", "Ge", "Ge", "Ge", "Ge", "Ge", "Ge", "Ge", "Ge", "Ge", "Ge", "Ge", "Ge", "Ge", "Ge", "Ge", "Ge", "Ge", "Ge", "Ge", "Ge", "Ge", "Ge", "Ge", "Ge", "Ge", "Ge", "Ge", "Ge", "Ge", "Ge", "Ge", "Ge", "Ge", "Ge", "Ge", "Ge", "Ge", "Ge", "Ge", "Ge", "Ge", "Ge", "Ge", "Ge", "Ge", "Ge", "Ge", "Ge", "Ge", "Ge", "Ge", "Ge", "Ge", "Ge", "Ge", "Ge", "Ge", "Ge", "Ge", "Ge", "Ge", "Ge", "Ge", "Ge", "Ge", "Ge", "Zr", "Ge", "Ge", "Ge", "Ge", "Ge", "Ge", "Ge", "Zr", "Zr", "Zr", "W", "W", "Ge", "Zr", "Zr", "Zr", "W", "W", "W", "W", "W", "W", "W", "W", "W", "Zr", "Zr", "Zr", "W", "W", "W", "Zr", "Zr", "Zr", "W", "W", "W", "W", "W", "W", "W", "W", "W", "Zr", "Zr", "Zr", "W", "W", "W", "Zr", "Zr", "Zr"], "cartesian_positions_angstrom": [[-5.842, 10.707, -16.758], [-7.836, 8.72, -16.757], [3.511, 3.358, -16.748], [-7.132, 6.04, -16.709], [0.842, 4.026, -16.698], [-4.45, 5.385, -16.67], [-1.148, 2.035, -16.687], [-2.437, 7.396, -16.656], [-1.789, 4.7, -16.64], [-10.534, 9.298, -15.253], [-5.114, 8.051, -15.175], [0.207, 6.724, -15.149], [-8.318, 7.19, -14.677], [2.366, 4.513, -14.569], [-2.901, 5.919, -14.503], [-7.429, 10.219, -14.097], [-5.949, 5.034, -14.016], [-0.66, 3.574, -13.892], [2.031, 2.633, -12.963], [-4.928, 9.569, -12.815], [0.121, 0.677, -12.767], [-6.683, 7.637, -12.721], [-3.397, 4.12, -12.685], [-3.565, 7.507, -12.406], [-1.221, 6.105, -12.457], [1.283, 5.656, -12.469], [-9.419, 8.135, -11.911], [-7.554, 10.112, -11.199], [0.145, 2.521, -11.102], [-7.068, 5.847, -10.704], [-4.344, 5.657, -10.909], [-2.006, 1.943, -10.014], [-2.06, 6.021, -9.989], [2.245, 2.076, -9.787], [-5.611, 10.169, -9.651], [-6.027, 7.838, -8.752], [-2.038, 3.983, -8.599], [-6.048, 4.132, -8.698], [2.069, 4.08, -8.443], [-9.964, 8.12, -8.293], [-0.031, 4.009, -7.132], [-4.073, 4.031, -7.179], [-7.87, 8.051, -7.062], [-4.036, 7.954, -7.216], [4.032, 4.065, -6.99], [-0.001, 2.062, -5.64], [-8.024, 5.969, -5.724], [-8.008, 10.038, -5.644], [-0.013, 6.041, -5.717], [-4.014, 6.013, -5.702], [-6.02, 10.033, -4.257], [-2.007, 6.02, -4.257], [-6.02, 6.02, -4.257], [2.007, 2.007, -4.257], [-2.007, 2.007, -4.257], [-10.033, 8.027, -2.838], [-2.007, 8.027, -2.838], [-6.02, 8.027, -2.838], [2.007, 4.013, -2.838], [-2.007, 4.013, -2.838], [-4.013, 8.027, -1.419], [0.0, 4.013, -1.419], [-4.013, 4.013, -1.419], [-8.027, 8.027, -1.419], [4.013, 4.013, -1.419], [-8.027, 6.02, 0.0], [0.0, 6.02, 0.0], [-4.013, 6.02, 0.0], [-8.027, 10.033, 0.0], [0.0, 2.007, 0.0], [-2.007, 6.02, 1.419], [2.007, 2.007, 1.419], [-2.007, 2.007, 1.419], [-6.02, 6.02, 1.419], [-6.02, 10.033, 1.419], [-2.007, 8.027, 2.838], [2.007, 4.013, 2.838], [-2.007, 4.013, 2.838], [-6.02, 8.027, 2.838], [-10.033, 8.027, 2.838], [0.0, 4.013, 4.257], [-8.027, 8.027, 4.257], [4.013, 4.013, 4.257], [-4.013, 4.013, 4.257], [-4.013, 8.027, 4.257], [-0.084, 6.027, 5.701], [-7.973, 10.029, 5.651], [-0.042, 2.013, 5.646], [-4.062, 6.021, 5.744], [-7.956, 6.002, 5.708], [-2.048, 2.147, 7.053], [-10.019, 10.002, 6.978], [-5.962, 9.882, 7.077], [-2.083, 5.986, 7.204], [-6.032, 6.044, 7.302], [2.05, 4.053, 8.285], [-9.834, 7.903, 8.346], [-2.16, 7.986, 8.686], [-2.135, 3.999, 8.772], [-5.987, 8.08, 8.793], [-11.967, 7.91, 9.642], [0.133, 4.127, 9.784], [-9.591, 9.708, 10.25], [-4.068, 8.047, 10.472], [-3.253, 5.552, 10.84], [-2.797, 2.381, 10.871], [-1.318, 7.414, 10.927], [-7.01, 8.947, 10.954], [-8.834, 7.161, 11.046], [-0.178, 2.016, 11.178], [-6.02, 6.193, 12.238], [-0.711, 4.84, 12.386], [-11.343, 7.551, 12.385], [-5.087, 9.284, 12.699], [-3.74, 3.962, 12.834], [1.826, 2.664, 12.876], [-2.909, 7.128, 13.355], [-8.234, 8.458, 13.479], [-1.639, 1.734, 13.476], [-7.566, 5.787, 14.891], [-5.566, 7.785, 14.887], [-4.904, 5.116, 14.914], [0.481, 3.729, 14.964], [-6.21, 10.471, 14.966], [-2.212, 4.423, 14.969], [-0.231, 6.419, 14.975], [1.156, 1.117, 15.02], [3.18, 3.119, 15.053], [-1.541, 1.77, 16.634], [-8.218, 8.457, 16.612], [-2.897, 7.125, 16.562], [-11.335, 7.57, 17.166], [-6.013, 6.236, 17.076], [-0.661, 4.895, 17.13], [1.574, 2.67, 17.673], [-5.114, 9.354, 17.635], [-3.79, 4.004, 17.639], [-9.799, 8.031, 19.307], [-4.464, 6.693, 19.259], [0.899, 5.353, 19.298], [-7.798, 10.034, 19.307], [-6.471, 4.687, 19.258], [-1.108, 3.348, 19.297], [-0.44, 0.677, 19.319], [-7.127, 7.358, 19.276], [-1.783, 6.024, 19.273], [1.563, 2.688, 20.948], [-5.143, 9.378, 20.906], [-3.798, 4.022, 20.896], [-8.264, 8.492, 21.477], [-2.918, 7.153, 21.429], [-1.554, 1.8, 21.483], [-11.376, 7.598, 22.008], [-6.049, 6.258, 21.936], [-0.67, 4.92, 21.97]]}, "structure_relaxed_in_r2scan": {"lattice_angstrom": [[4.013, 4.013, 0.0], [-12.04, 8.027, 0.0], [4.482, -3.092, 40.249]], "species": ["W", "W", "W", "W", "W", "W", "W", "W", "W", "Zr", "Zr", "Zr", "W", "W", "W", "Zr", "Zr", "Zr", "Ge", "Ge", "Ge", "Ge", "Ge", "Ge", "Ge", "Ge", "Zr", "Ge", "Ge", "Zr", "Ge", "Ge", "Ge", "Ge", "Ge", "Ge", "Ge", "Ge", "Ge", "Ge", "Ge", "Ge", "Ge", "Ge", "Ge", "Ge", "Ge", "Ge", "Ge", "Ge", "Ge", "Ge", "Ge", "Ge", "Ge", "Ge", "Ge", "Ge", "Ge", "Ge", "Ge", "Ge", "Ge", "Ge", "Ge", "Ge", "Ge", "Ge", "Ge", "Ge", "Ge", "Ge", "Ge", "Ge", "Ge", "Ge", "Ge", "Ge", "Ge", "Ge", "Ge", "Ge", "Ge", "Ge", "Ge", "Ge", "Ge", "Ge", "Ge", "Ge", "Ge", "Ge", "Ge", "Ge", "Ge", "Ge", "Ge", "Ge", "Ge", "Ge", "Ge", "Ge", "Zr", "Ge", "Ge", "Ge", "Ge", "Ge", "Ge", "Ge", "Zr", "Zr", "Zr", "W", "W", "Ge", "Zr", "Zr", "Zr", "W", "W", "W", "W", "W", "W", "W", "W", "W", "Zr", "Zr", "Zr", "W", "W", "W", "Zr", "Zr", "Zr", "W", "W", "W", "W", "W", "W", "W", "W", "W", "Zr", "Zr", "Zr", "W", "W", "W", "Zr", "Zr", "Zr"], "cartesian_positions_angstrom": [[-5.871, 10.699, -16.783], [-7.872, 8.71, -16.774], [3.484, 3.364, -16.758], [-7.181, 6.031, -16.767], [0.828, 4.041, -16.702], [-4.482, 5.371, -16.724], [-1.17, 2.039, -16.696], [-2.486, 7.397, -16.7], [-1.819, 4.723, -16.679], [-10.564, 9.298, -15.254], [-5.16, 8.023, -15.224], [0.182, 6.788, -15.164], [-8.328, 7.154, -14.684], [2.349, 4.562, -14.56], [-2.89, 5.888, -14.537], [-7.45, 10.19, -14.154], [-6.001, 4.996, -14.132], [-0.689, 3.627, -13.992], [1.986, 2.68, -12.926], [-4.994, 9.549, -12.819], [0.125, 0.571, -12.743], [-6.73, 7.592, -12.702], [-3.468, 4.189, -12.614], [-3.617, 7.463, -12.518], [-1.251, 6.053, -12.401], [1.252, 5.734, -12.486], [-9.392, 8.112, -11.868], [-7.601, 10.141, -11.233], [0.324, 2.367, -11.058], [-7.083, 5.694, -10.736], [-4.363, 5.782, -10.805], [-1.918, 1.962, -10.048], [-2.08, 6.062, -9.937], [2.312, 2.009, -9.657], [-5.61, 10.159, -9.667], [-6.054, 7.795, -8.772], [-2.002, 3.988, -8.604], [-6.054, 4.175, -8.632], [2.091, 4.09, -8.435], [-9.972, 8.051, -8.227], [-0.006, 4.01, -7.125], [-4.049, 4.04, -7.174], [-7.862, 8.034, -7.042], [-4.066, 7.955, -7.195], [4.024, 4.068, -6.949], [0.002, 2.07, -5.627], [-8.022, 5.962, -5.709], [-8.015, 10.025, -5.636], [-0.01, 6.045, -5.72], [-4.014, 6.015, -5.691], [-6.02, 10.033, -4.257], [-2.007, 6.02, -4.257], [-6.02, 6.02, -4.257], [2.007, 2.007, -4.257], [-2.007, 2.007, -4.257], [-10.033, 8.027, -2.838], [-2.007, 8.027, -2.838], [-6.02, 8.027, -2.838], [2.007, 4.013, -2.838], [-2.007, 4.013, -2.838], [-4.013, 8.027, -1.419], [0.0, 4.013, -1.419], [-4.013, 4.013, -1.419], [-8.027, 8.027, -1.419], [4.013, 4.013, -1.419], [-8.027, 6.02, 0.0], [0.0, 6.02, 0.0], [-4.013, 6.02, 0.0], [-8.027, 10.033, 0.0], [0.0, 2.007, 0.0], [-2.007, 6.02, 1.419], [2.007, 2.007, 1.419], [-2.007, 2.007, 1.419], [-6.02, 6.02, 1.419], [-6.02, 10.033, 1.419], [-2.007, 8.027, 2.838], [2.007, 4.013, 2.838], [-2.007, 4.013, 2.838], [-6.02, 8.027, 2.838], [-10.033, 8.027, 2.838], [0.0, 4.013, 4.257], [-8.027, 8.027, 4.257], [4.013, 4.013, 4.257], [-4.013, 4.013, 4.257], [-4.013, 8.027, 4.257], [-0.072, 6.029, 5.683], [-7.946, 10.022, 5.664], [0.01, 2.0, 5.656], [-4.032, 6.014, 5.719], [-7.944, 6.008, 5.694], [-2.023, 2.129, 7.006], [-9.963, 9.947, 7.027], [-5.929, 9.861, 7.088], [-2.073, 5.957, 7.198], [-6.012, 6.021, 7.257], [2.058, 4.055, 8.266], [-9.944, 7.86, 8.44], [-2.226, 7.978, 8.664], [-2.09, 3.946, 8.734], [-5.973, 8.019, 8.783], [-12.027, 8.006, 9.709], [0.153, 4.164, 9.79], [-9.676, 9.866, 10.289], [-4.128, 7.998, 10.525], [-3.275, 5.557, 10.76], [-2.796, 2.411, 10.841], [-1.341, 7.456, 10.872], [-7.084, 9.074, 10.835], [-8.929, 7.254, 10.932], [-0.229, 2.062, 11.181], [-6.049, 6.263, 12.272], [-0.758, 4.882, 12.376], [-11.412, 7.571, 12.392], [-5.166, 9.385, 12.632], [-3.774, 4.019, 12.79], [1.813, 2.678, 12.881], [-2.958, 7.176, 13.358], [-8.272, 8.483, 13.39], [-1.707, 1.79, 13.466], [-7.61, 5.825, 14.856], [-5.604, 7.818, 14.856], [-4.944, 5.148, 14.902], [0.428, 3.785, 14.945], [-6.235, 10.491, 14.905], [-2.264, 4.469, 14.936], [-0.272, 6.474, 14.934], [1.116, 1.129, 14.992], [3.151, 3.165, 15.022], [-1.568, 1.814, 16.574], [-8.243, 8.488, 16.536], [-2.932, 7.17, 16.501], [-11.347, 7.592, 17.127], [-6.047, 6.27, 17.044], [-0.698, 4.929, 17.089], [1.56, 2.699, 17.64], [-5.138, 9.38, 17.58], [-3.819, 4.042, 17.593], [-9.812, 8.058, 19.256], [-4.49, 6.719, 19.2], [0.878, 5.377, 19.235], [-7.812, 10.06, 19.243], [-6.495, 4.718, 19.199], [-1.124, 3.371, 19.227], [-0.452, 0.696, 19.251], [-7.152, 7.385, 19.218], [-1.812, 6.056, 19.202], [1.563, 2.706, 20.868], [-5.155, 9.402, 20.842], [-3.816, 4.047, 20.81], [-8.269, 8.517, 21.399], [-2.939, 7.173, 21.34], [-1.568, 1.821, 21.377], [-11.379, 7.633, 21.946], [-6.063, 6.282, 21.884], [-0.68, 4.931, 21.896]]}}, {"contact_face": "(311)", "contact_strains_percent": [5.2, -4.9], "area_angstrom2": 48.3, "formula": "Ge47W22Zr16", "electron_barrier_eV": 0.37, "hole_barrier_eV": 0.28, "interface_energy_J_per_m2": -0.0, "rough_electron_barriers_at_the_semiconductors_upper_and_lower_faces_from_the_field_in_its_middle_eV": [0.6, 0.13], "depth_of_the_deepest_atom_whose_bonding_differs_from_the_bulks_angstrom": 4.3, "k_mesh": [6, 4, 1], "largest_force_eV_per_angstrom": 0.117, "relaxation_settled": true, "thickest_mixed_layer_angstrom": 2.9, "contact_atoms": 38, "contact_atoms_over_3.6_angstrom_from_the_semiconductors": 19, "structure_from_the_learned_potential": {"lattice_angstrom": [[4.013, 4.013, 0.0], [-8.027, 4.013, 0.0], [-1.987, 0.253, 36.106]], "species": ["Zr", "W", "W", "W", "Zr", "W", "Ge", "Zr", "W", "W", "Zr", "Ge", "Ge", "Ge", "Zr", "Zr", "Ge", "Ge", "Ge", "Ge", "Ge", "Ge", "Ge", "Ge", "Ge", "Ge", "Ge", "Ge", "Ge", "Ge", "Ge", "Ge", "Ge", "Ge", "Ge", "Ge", "Ge", "Ge", "Ge", "Ge", "Ge", "Ge", "Ge", "Ge", "Ge", "Ge", "Ge", "Ge", "Ge", "Ge", "Ge", "Ge", "Ge", "Ge", "Ge", "Zr", "Zr", "Ge", "Ge", "Ge", "Ge", "Zr", "W", "W", "W", "Zr", "W", "Zr", "W", "W", "W", "Zr", "W", "Zr", "W", "W", "W", "Zr", "W", "Zr", "W", "W", "W", "Zr", "W"], "cartesian_positions_angstrom": [[1.93, 4.005, -15.621], [-5.2, 5.102, -15.303], [-3.207, 7.081, -15.29], [-1.224, 3.068, -15.33], [-4.289, 2.203, -15.128], [0.411, 1.452, -14.186], [0.264, 3.918, -13.337], [-2.755, 4.68, -13.332], [-5.945, 3.868, -13.061], [-1.843, 1.869, -12.777], [-5.086, 6.896, -12.697], [-4.342, 2.181, -12.322], [0.296, 1.098, -11.482], [-2.646, 6.519, -10.9], [-0.217, 3.959, -10.632], [-4.055, 4.175, -10.43], [-2.23, 1.958, -10.058], [2.057, 2.194, -10.036], [-6.112, 4.003, -8.671], [-2.001, 4.096, -8.56], [1.966, 4.095, -8.462], [-4.056, 4.009, -7.162], [-8.024, 4.019, -7.13], [-0.033, 3.999, -7.06], [-4.008, 6.015, -5.708], [0.003, 1.986, -5.669], [-0.008, 6.032, -5.689], [-2.007, 2.007, -4.257], [-2.007, 6.02, -4.257], [-6.02, 6.02, -4.257], [-2.007, 4.013, -2.838], [-6.02, 4.013, -2.838], [2.007, 4.013, -2.838], [0.0, 0.0, -1.419], [0.0, 4.013, -1.419], [-4.013, 4.013, -1.419], [0.0, 2.007, 0.0], [0.0, 6.02, 0.0], [-4.013, 6.02, 0.0], [-2.007, 6.02, 1.419], [2.007, 2.007, 1.419], [-2.007, 2.007, 1.419], [-6.02, 4.013, 2.838], [2.007, 4.013, 2.838], [-2.007, 4.013, 2.838], [0.0, 4.013, 4.257], [-4.013, 4.013, 4.257], [-8.027, 4.013, 4.257], [0.099, 6.049, 5.707], [-4.053, 6.027, 5.679], [0.011, 1.969, 5.696], [-1.959, 6.24, 7.044], [1.982, 1.887, 7.149], [-1.921, 1.862, 7.236], [-1.677, 4.098, 8.402], [1.019, 3.809, 8.926], [-3.95, 5.872, 8.898], [-5.809, 3.639, 9.385], [-0.371, 0.831, 9.483], [-2.917, 2.646, 10.141], [2.169, 2.153, 10.85], [-1.27, 5.216, 11.206], [-0.275, 2.491, 11.566], [-4.358, 4.359, 11.541], [1.734, 4.516, 11.582], [-7.394, 3.54, 11.908], [-2.658, 2.815, 12.773], [2.102, 2.071, 13.639], [-5.055, 3.167, 13.836], [-3.033, 5.18, 13.845], [-1.0, 1.179, 13.873], [-0.118, 4.279, 14.154], [-7.405, 3.536, 15.017], [-2.653, 2.8, 15.895], [2.268, 3.901, 16.183], [0.261, 1.895, 16.183], [-1.744, 5.902, 16.164], [-4.854, 5.0, 16.468], [-0.094, 4.256, 17.331], [-7.394, 3.523, 18.185], [-2.466, 4.616, 18.469], [-4.485, 2.608, 18.459], [1.549, 2.618, 18.505], [-1.564, 1.714, 18.786], [-4.823, 4.975, 19.645]]}, "structure_relaxed_in_r2scan": {"lattice_angstrom": [[4.013, 4.013, 0.0], [-8.027, 4.013, 0.0], [-1.972, 0.228, 36.092]], "species": ["Zr", "W", "W", "W", "Zr", "W", "Ge", "Zr", "W", "W", "Zr", "Ge", "Ge", "Ge", "Zr", "Zr", "Ge", "Ge", "Ge", "Ge", "Ge", "Ge", "Ge", "Ge", "Ge", "Ge", "Ge", "Ge", "Ge", "Ge", "Ge", "Ge", "Ge", "Ge", "Ge", "Ge", "Ge", "Ge", "Ge", "Ge", "Ge", "Ge", "Ge", "Ge", "Ge", "Ge", "Ge", "Ge", "Ge", "Ge", "Ge", "Ge", "Ge", "Ge", "Ge", "Zr", "Zr", "Ge", "Ge", "Ge", "Ge", "Zr", "W", "W", "W", "Zr", "W", "Zr", "W", "W", "W", "Zr", "W", "Zr", "W", "W", "W", "Zr", "W", "Zr", "W", "W", "W", "Zr", "W"], "cartesian_positions_angstrom": [[1.927, 4.034, -15.634], [-5.204, 5.133, -15.306], [-3.22, 7.113, -15.299], [-1.228, 3.098, -15.308], [-4.281, 2.234, -15.123], [0.425, 1.47, -14.175], [0.294, 3.944, -13.325], [-2.776, 4.688, -13.351], [-5.95, 3.88, -13.058], [-1.838, 1.907, -12.72], [-5.057, 6.895, -12.669], [-4.392, 2.143, -12.312], [0.332, 1.124, -11.527], [-2.625, 6.447, -10.908], [-0.295, 3.99, -10.62], [-4.032, 4.129, -10.428], [-2.254, 1.959, -10.006], [2.074, 2.177, -10.043], [-6.128, 3.99, -8.688], [-1.998, 4.068, -8.493], [1.975, 4.066, -8.464], [-4.082, 4.012, -7.155], [-8.015, 3.998, -7.107], [-0.009, 3.994, -7.036], [-4.011, 6.003, -5.695], [0.006, 1.978, -5.662], [-0.012, 6.039, -5.686], [-2.007, 2.007, -4.257], [-2.007, 6.02, -4.257], [-6.02, 6.02, -4.257], [-2.007, 4.013, -2.838], [-6.02, 4.013, -2.838], [2.007, 4.013, -2.838], [0.0, 0.0, -1.419], [0.0, 4.013, -1.419], [-4.013, 4.013, -1.419], [0.0, 2.007, 0.0], [0.0, 6.02, 0.0], [-4.013, 6.02, 0.0], [-2.007, 6.02, 1.419], [2.007, 2.007, 1.419], [-2.007, 2.007, 1.419], [-6.02, 4.013, 2.838], [2.007, 4.013, 2.838], [-2.007, 4.013, 2.838], [0.0, 4.013, 4.257], [-4.013, 4.013, 4.257], [-8.027, 4.013, 4.257], [0.103, 6.051, 5.696], [-4.028, 6.018, 5.664], [-0.022, 1.968, 5.694], [-1.956, 6.163, 7.041], [2.003, 1.929, 7.118], [-1.951, 1.823, 7.231], [-1.66, 4.05, 8.414], [1.037, 3.772, 8.886], [-3.928, 5.894, 8.895], [-5.731, 3.611, 9.385], [-0.4, 0.806, 9.513], [-2.946, 2.706, 10.125], [2.138, 2.152, 10.824], [-1.247, 5.281, 11.239], [-0.307, 2.496, 11.525], [-4.377, 4.384, 11.578], [1.722, 4.542, 11.565], [-7.392, 3.533, 11.884], [-2.658, 2.846, 12.777], [2.073, 2.101, 13.61], [-5.05, 3.177, 13.85], [-3.031, 5.206, 13.847], [-1.0, 1.193, 13.858], [-0.098, 4.279, 14.137], [-7.402, 3.547, 15.012], [-2.653, 2.821, 15.88], [2.271, 3.915, 16.166], [0.268, 1.907, 16.166], [-1.736, 5.913, 16.163], [-4.839, 5.012, 16.456], [-0.092, 4.272, 17.323], [-7.386, 3.546, 18.18], [-2.452, 4.632, 18.466], [-4.472, 2.625, 18.464], [1.554, 2.632, 18.47], [-1.547, 1.72, 18.782], [-4.824, 4.988, 19.63]]}}], "notes_on_the_results": {"notes": ["at electron barriers under 0.28 eV the Fermi level is inside r²SCAN's own conduction band, whose electrons may hold the barrier up", "at hole barriers under 0.02 eV the Fermi level is inside r²SCAN's own valence band, whose holes may hold the barrier up", "in all of its cells the two crystals have mixed, so the interface isn't abrupt: the barrier there is that of the mixed layer found, and not of the contact's own crystal and face, and the interface energy includes the heat of that reaction, as far as this thin cell and short search let it go", "the search could add or remove atoms at the chemical potentials given, as if from a reservoir, and the interface energy includes what that gained; had the two crystals been their only source, with pure elements left over, the same cells would give 0.20 J/m², or less if those elements reacted in turn"]}, "run_times": ["structure search with the learned potential PET-MAD, 3 runs (85 to 155 atoms): 283 to 616 s each on 16 vCPUs (AMD EPYC, Intel Xeon).", "r²SCAN relaxation in our DFT code, 2 runs (85 to 155 atoms): 111 to 476 s each on 16 vCPUs (AMD EPYC).", "r²SCAN single point in our DFT code (155 atoms): 361 s on 60 vCPUs (AMD EPYC).", "r²SCAN single point in our DFT code (85 atoms): 115 s on 16 vCPUs (AMD EPYC)."]}